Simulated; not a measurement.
{"formula": "ScTi2Nb", "space_group": "P4/mmm", "property": "electric field gradients and quadrupole couplings", "method": {"name": "r²SCAN", "program": "dft", "known_error": "In our tests on 74 crystals, none a known magnet or with a U, 83 quadrupole couplings lay typically 10% from the measured ones, but small ones can be far off, and in four salts with nearly degenerate d orbitals Fe's Mössbauer splittings were mostly 1.6 to 3 times too large."}, "notes": ["The gradients are for atoms at rest. Vzz is the tensor's principal value of largest size. A coupling is the size of eQVzz/h, for the isotope's tabulated quadrupole moment Q (Stone, IAEA, INDC(NDS)-0833, 2021).", "The gradients are those of the magnetic state, whose order, uneven filling of the orbitals or slight distortion can give a site a gradient or an asymmetry that the structure's symmetry forbids. Where it makes a site's atoms differ, the largest is given. An NQR line leaves out the hyperfine field of that order, which would split it.", "The remaining notes are on the crystal's structure and ground state.", "r²SCAN can give a metal moments that are too large, or that the real one lacks, and can choose the wrong order."], "caution": "Some of these results are doubtful; see the notes after them.", "structure": {"cell": {"a": 3.381, "c": 6.79}, "sites": [["Sc", "1a", 0, 0, 0], ["Ti", "2h", 0.5, 0.5, 0.2874], ["Nb", "1b", 0, 0, 0.5]], "relaxed_in": "r²SCAN", "starting_structure": "a calculated one from the Alexandria database"}, "values": {"sites": {"Sc": {"Vzz_1e21_V_per_m2": -2.05, "asymmetry": 0.0, "isotope": "45Sc", "quadrupole_coupling_size_MHz": 10.9, "highest_NQR_line_MHz": 2.33}, "Ti": {"Vzz_1e21_V_per_m2": 1.35, "asymmetry": 0.0, "isotope": "49Ti", "quadrupole_coupling_size_MHz": 8.07, "highest_NQR_line_MHz": 1.73}, "Nb": {"Vzz_1e21_V_per_m2": 5.08, "asymmetry": 0.0, "Vzz_axis": "along c", "isotope": "93Nb", "quadrupole_coupling_size_MHz": 39.3, "highest_NQR_line_MHz": 6.55}}}, "ground_state": {"method": "r²SCAN", "program": "dft", "energy_above_hull_meV_per_atom": 76, "magnetic_order": "antiferromagnetic"}, "notes_on_the_results": {"notes": ["By Löwdin's projections, Nb's d orbitals hold 4.68 electrons, and dxy + dx²−y² − (dxz + dyz)/2 − dz² is +0.07, with z along the axis of Vzz. These counts move charge from anions to cations, so they compare only between sites with like neighbours, and to about 0.03 electron. A positive imbalance makes Vzz more positive, but uneven p orbitals, which aren't counted, often outweigh it.", "At Sc and Ti, a coarser mesh of k-points may change the gradient by up to a quarter, or by 0.04 × 10²¹ V/m² where it is small."]}, "run_times": {"this_property": ["r²SCAN single point with electric field gradients, 2 runs (8 atoms, spin-polarised): 26 s (1,210 k-points) and 31 s (2,592 k-points) on 16 vCPUs (AMD EPYC).", "r²SCAN single point (8 atoms, 1,372 k-points, spin-polarised): 26 s on 16 vCPUs (AMD EPYC).", "Together these used 22 vCPU-minutes."]}}